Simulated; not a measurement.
{"formula": "MgIr2Zn3Si2", "space_group": "P3m1", "property": "relaxed structure and formation energy", "method": {"name": "r²SCAN", "program": "our DFT code", "known_error": "On alloys and other crystals with few anions or none in our tests, it missed measured formation enthalpies by 0.05 eV per atom and volumes by 1.5% on average. Its competing phases and elements may have used any of our builds. Put on one zero, their energies agreed within 0.13 meV per atom in nine of ten, but about one magnetic run in fifty ended in another state."}, "notes": ["A learned potential took the relaxation's first steps, and DFT finished it. No distortion of lower symmetry was looked for, except any that an order of spins or orbitals brings, so the crystal may be unstable against one.", "The values with spin–orbit coupling rest on a further run, with no atom moved. All the others leave it out. In our tests on six compounds, our DFT code and VASP differed by 0.01 eV per atom on average in the coupling's effect on the formation energy.", "The hull is built from a list of measured and predicted phases of these elements, in the same method. Most of those were relaxed by a learned potential and then loosely by DFT, which in a few left the potential's cell as it was.", "In our tests the cohesive energies of 22 transition metals missed by 0.4 eV per atom on average, and a compound carries its elements' errors in proportion.", "The states at the Fermi level are averaged over about 0.1 eV.", "A label such as Ir1 counts that element's sites, in the structure's order.", "The formation energy is relative to hcp Mg, fcc Ir, hcp Zn and diamond Si.", "Our list of phases has no other structure of this formula, so none was compared."], "structure": {"cell": {"a": 4.075, "c": 8.384}, "sites": [["Mg", "1a", 0, 0, 0], ["Ir", "1a", 0, 0, 0.3288], ["Ir", "1b", "1/3", "2/3", 0.8216], ["Zn", "1a", 0, 0, 0.6454], ["Zn", "1b", "1/3", "2/3", 0.1592], ["Zn", "1b", "1/3", "2/3", 0.5028], ["Si", "1c", "2/3", "1/3", 0.3219], ["Si", "1c", "2/3", "1/3", 0.8159]], "relaxed_in": "r²SCAN", "before_relaxation": {"source": "a calculated one from the Open Quantum Materials Database", "space_group": "P3m1", "cell": {"a": 4.102, "c": 8.45}, "sites": [["Mg", "1a", 0, 0, 0], ["Ir", "1a", 0, 0, 0.3277], ["Ir", "1b", "1/3", "2/3", 0.8222], ["Zn", "1a", 0, 0, 0.645], ["Zn", "1b", "1/3", "2/3", 0.1554], ["Zn", "1b", "1/3", "2/3", 0.5023], ["Si", "1c", "2/3", "1/3", 0.3212], ["Si", "1c", "2/3", "1/3", 0.8172]]}}, "values": {"formation_energy_eV_per_atom": -0.511, "energy_above_hull_meV_per_atom": 0, "cohesive_energy_eV_per_atom": 4.23, "band_gap_eV": 0.0, "states_at_fermi_level_per_eV_per_atom": 0.16, "unenhanced_sommerfeld_coefficient_mJ_per_K2_per_mol_of_atoms": 0.38, "density_g_per_cm3": 9.11, "volume_Å3_per_atom": 15.07, "magnetic_order": "none", "formation_energy_with_spin_orbit_eV_per_atom": -0.5, "band_gap_with_spin_orbit_eV": 0.0, "states_at_fermi_level_with_spin_orbit_per_eV_per_atom": 0.17, "dimensions_of_bonding": 3, "is_polar": true, "nearest_neighbours_Å": {"Ir–Si": 2.35, "Zn–Zn": 2.64, "Mg–Zn": 2.7}, "neighbours": {"Mg": "4 Zn (3 at 2.70 and 1 at 2.97 Å), 4 Ir (1 at 2.76 and 3 at 2.79 Å) and 3 Si at 2.81 Å", "Ir1": "3 Si at 2.35 Å, 7 Zn (1 at 2.65, 3 at 2.75 and 3 at 2.77 Å) and 1 Mg at 2.76 Å", "Ir2": "3 Si at 2.35 Å, 5 Zn (1 at 2.67, 3 at 2.78 and 1 at 2.83 Å) and 3 Mg at 2.79 Å", "Zn1": "3 Zn at 2.64 Å, 4 Ir (1 at 2.65 and 3 at 2.78 Å), 3 Si at 2.75 Å and 1 Mg at 2.97 Å", "Zn2": "3 Mg at 2.70 Å, 3 Si at 2.72 Å, 4 Ir (3 at 2.75 and 1 at 2.83 Å) and 1 Zn at 2.88 Å", "Zn3": "4 Zn (3 at 2.64 and 1 at 2.88 Å), 4 Ir (1 at 2.67 and 3 at 2.77 Å) and 3 Si at 2.80 Å", "Si1": "3 Ir at 2.35 Å and 6 Zn (3 at 2.72 and 3 at 2.80 Å)", "Si2": "3 Ir at 2.35 Å, 3 Zn at 2.75 Å and 3 Mg at 2.81 Å"}, "lowest_mixture_of_other_formulas": [{"formula": "IrZn2Si", "space_group": "P6_3/mmc", "share_of_atoms": 0.5, "formation_energy_eV_per_atom": -0.443, "structure_is_from": "OQMD"}, {"formula": "MgIrSi", "space_group": "Pnma", "share_of_atoms": 0.375, "formation_energy_eV_per_atom": -0.757, "structure_is_from": "OQMD"}, {"formula": "Zn", "share_of_atoms": 0.125}], "energy_above_that_mixture_meV_per_atom": -6}, "notes_on_the_results": {"notes": ["No lower state came from starting with parallel spins."]}, "run_times": {"relaxation_and_ground_state": ["The learned potential PET-MAD, first guess at the structure, which DFT may not use (8 atoms): 15 s on 4 vCPUs (AMD EPYC).", "Our DFT code, r²SCAN single point, 5 runs (8 atoms): from 10 s (108 k-points, spin-polarised) to 19 s (882 k-points) on 4 vCPUs (AMD EPYC), summing to 75 s.", "Our DFT code, r²SCAN relaxation (8 atoms, 405 k-points, 6 steps): 9 s on 16 vCPUs (AMD EPYC).", "Our DFT code, r²SCAN single point with band energies (8 atoms, 450 k-points, bands at 202 k-points): 11 s on 16 vCPUs (AMD EPYC).", "Our DFT code, r²SCAN single point with density of states (8 atoms, 196 k-points, 1,568-point k-mesh for the density of states): 16 s on 4 vCPUs (AMD EPYC).", "Our DFT code, r²SCAN+SOC single point with density of states (8 atoms, 196 k-points, 1,568-point k-mesh for the density of states): 22 s on 16 vCPUs (AMD EPYC).", "Together these used 18 vCPU-minutes."]}}